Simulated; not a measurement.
{"formula": "NpF4", "space_group": "C2/c", "property": "refractive index and optical absorption", "method": {"name": "r²SCAN by independent particles, moved to HSE06's gap, without excitons, local fields, phonons or spin–orbit coupling", "program": "dft", "known_error": "We have no test on magnets, and in our tests on 54 other crystals with direct gaps over 1.2 eV, it missed the refractive index measured below the gap by 3% on average."}, "notes": ["Spin–orbit coupling, which is left out, splits a partly filled f shell, and may change the gap and this spectrum markedly.", "The onsets share the error of HSE06's gap. We have no test on such magnets, and in our tests on four magnetic dioxides of actinides HSE06 missed the measured gap by 0.3 eV on average.", "Coordinates of k are in the reciprocal axes of the conventional cell.", "The remaining notes are on the crystal's structure and ground state.", "A partly filled 5f shell has several states in r²SCAN, and a calculation can end in one that is up to 0.1 eV per atom above the lowest, with another gap and another ranking of the magnetic orders.", "The ground state's moments on neptunium are the spins alone, without the orbital moments that spin–orbit coupling brings. The real moments on neptunium, and their order, may be quite different, or they may vanish.", "r²SCAN puts the filled 5f levels of neptunium too high and the empty ones too low, so the real gap may be much wider than r²SCAN's, as it was by 1.5 to 2 eV in our tests of three dioxides.", "With spin–orbit coupling a gap in r²SCAN is usually too narrow, so it needn't be nearer the real one than the gap without.", "r²SCAN can choose the wrong magnetic order, or give one to a crystal that really has none."], "caution": "Some of these results are doubtful; see the notes after them.", "values": {"refractive_index_at_long_wavelengths": 1.62, "electronic_permittivity": 2.61, "refractive_index_at_589_nm": 1.64, "refractive_index_at_589_nm_by_polarisation": {"at 55° from a": 1.61, "at 19° from c": 1.65, "along b": 1.66}, "birefringence_at_long_wavelengths": 0.048, "birefringence_at_589_nm": 0.05, "abbe_number": 39, "onset_of_direct_absorption_at_1_per_μm_eV": 3.91, "onset_above_band_gap_eV": 0.02, "onset_of_direct_absorption_at_10_per_μm_eV": 6.79, "direct_absorption_at_589_nm_per_μm": 0, "efficiency_of_an_ideal_solar_cell_0.5_μm_thick_by_direct_absorption_percent": 0.1}, "structure": {"cell": {"a": 12.68, "b": 10.819, "c": 8.328, "beta": 126.7}, "sites": [["Np", "4e", 0, 0.2152, 0.25], ["Np", "8f", 0.2061, 0.4276, 0.8313], ["F", "4c", 0.25, 0.25, 0], ["F", "4e", 0, 0.601, 0.25], ["F", "8f", 0.1068, 0.2943, 0.5726], ["F", "8f", 0.1202, 0.0557, 0.454], ["F", "8f", 0.1218, 0.3777, 0.2898], ["F", "8f", 0.1218, 0.1511, 0.1479], ["F", "8f", 0.2103, 0.4692, 0.106]], "relaxed_in": "r²SCAN", "starting_structure": "a calculated one from the Materials Project"}, "ground_state": {"method": "r²SCAN", "program": "dft", "energy_above_hull_meV_per_atom": 0, "magnetic_order": "antiferromagnetic"}, "notes_on_the_results": {"notes": ["Every transition is moved up by 2.34 eV, which makes the least direct gap 3.90 eV, as in HSE06. The band gap in HSE06 is 3.88 eV, and without phonons nothing is absorbed between the two.", "The transition across r²SCAN's least direct gap, at a point near k = (0.35, 0, −0.17), is forbidden or nearly so: its Kane energy 2|p|²/m is under 0.01 eV. No transition at that point up to 3.0 eV higher has a mean Kane energy of 1 eV.", "The polarisations' onsets lie close together: their spread, from where one reaches 1 per μm to where all do, is 0.04 eV.", "Up to 11 eV, the mean ε₂, smoothed by 0.1 eV, has 6 peaks, of which the lowest in energy and the most prominent are 0.64 at 4.2 eV, 1.5 at 7.1 eV, 2.1 at 8.8 eV and 1.3 at 10.4 eV.", "The shift exceeds the gap that it corrects, so the strength of the absorption near the edge is uncertain. Where that absorption is strong, the index is uncertain too, even at long wavelengths. In a magnet one shift for all transitions is crude, and those within an ion's own shell, which colour many such crystals, are missing. With Np, spin–orbit coupling could lower the edge by anything from almost nothing to about 1.2 eV, and no value from this spectrum is corrected for that. If p, d or f levels of Np form a band edge, spin–orbit coupling mixes them, which can brighten a weak or forbidden transition, though not one that parity forbids. r²SCAN misplaces the f levels of Np, so the transitions from or to them are unreliable."]}, "run_times": {"this_property": ["HSE06 single point with band energies, 2 runs (30 atoms, 18 k-points, bands at 5 k-points, spin-polarised): 18 to 20 min each on 16 vCPUs (AMD EPYC).", "PBEsol+U single point, 2 runs (30 atoms, 2×2×2 k-mesh, spin-polarised): 47 s to 2.7 min each on 4 vCPUs (AMD EPYC).", "PBEsol+U search for the lowest filling of the orbitals (30 atoms, 2×2×2 k-mesh, spin-polarised, light settings): 4.5 min on 4 vCPUs (AMD EPYC).", "r²SCAN single point with independent-particle optics, 2 runs (30 atoms, 100 k-points, spin-polarised): 8.8 min (1 k-point for the optics, 116 empty bands) and 29 min (167 empty bands, k·p interpolation between the k-points) on 16 vCPUs (AMD EPYC).", "Together these used 21 vCPU-hours."]}}